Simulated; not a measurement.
{"film": "HfSi", "face": "HfSi(210)", "precursor": "Hf(N(CH3)2)3Cp", "co_reactants": ["SiH2Cl2"], "abbreviations": {"CpH": "cyclopentadiene, C5H6", "Cp": "cyclopentadienyl, C5H5"}, "about": "A calculated cycle of thermal atomic layer deposition (ALD), in growth on one face of the film itself, so it says nothing of nucleation on another material. Its values are calculated, and use a measurement only where they say so. The precursor and the process may never have been tried, and volatility wasn't calculated. * marks an adsorbed species, (g) a gas and (s) a solid. Formulas show which atoms are joined, and no multiple bonds.", "caveat": "In rev-vdW-DF2's tests of this slab with Cl, CO and an adatom, a finer k-mesh than the energies' moved an energy of adsorption by up to 0.004 eV (0.2%), a wider cell (where the site was the same) by 0.009 eV (0.5%), and more held layers by 0.07 eV (4.1%), where the percentages are of those energies' mean size.", "series": ["Thermal ALD on HfSi(210) with SiH2Cl2, in which the metal's precursor changes", "Thermal ALD on HfSi(210) from Hf(N(CH3)2)3Cp, in which the co-reactant changes", "Thermal ALD from Hf(N(CH3)2)3Cp and SiH2Cl2, in which the film or its face changes"], "conditions": "Hf(N(CH3)2)3Cp at 10 Pa for 2 s, then SiH2Cl2 at 100 Pa for 10 s, each followed by 5 s in vacuum.", "method": {"slab": "The slab was cut from the crystal at rev-vdW-DF2's lattice (a = 6.878, b = 3.778, c = 5.234 Å), and is 6.0 Å thick, with its lowest 42% of atoms held and Si outermost. In rev-vdW-DF2 it had the lowest surface energy of 39 endings of 9 low-index faces that aren't polar, each in its smallest cell, at chemical potentials midway between those of the film's equilibria with its two neighbouring solids.", "dft": "Plane-wave PAW DFT in our DFT code. Each adsorbed fragment and each step was calculated alone on a slab about 11 to 14 Å wide. Learned potentials proposed poses and paths, and rev-vdW-DF2 gave the structures and the adsorbates' harmonic vibrations. r²SCAN+rVV10, optB88-vdW and RPBE are single points on those. optB88-vdW is close kin to rev-vdW-DF2, so their agreement shows little. RPBE has no dispersion, and can leave a molecule unbound on those structures, which acts as a false barrier to its landing, so its kinetics means little for bulky precursors.", "network": "The steps were listed by rule: the loss of each ligand, the scissions of small fragments, chosen transfers of H and of ligands, and the ways to volatile products. A step outside that list may be faster. A metal complex or silane that any of our cycles doses is taken only in the pose in which it lands, even where a step makes it on the face. Some have a form that is lower by 0.2 to about 2 eV, so such a step can be far too slow. A larger ligand breaks down only by the one or two routes that a rough search with the learned potential PET-MAD found easiest, and takes H in one order. That choice matters: for one Ru precursor, adding other cycles' carbon fragments cut the growth 7 to 600 times, and the precursor's own deposition thousands of times.", "rates": "Harmonic transition-state theory, on the adsorbates' own modes less a saddle's lowest, with those under 50 cm⁻¹ raised to that, and ideal gases with their full entropy. There's no tunnelling, and equivalent paths count once. Diffusion and a molecule's landing in its adsorbed state are assumed to have no barrier. An atom joins or leaves a solid, with no barrier, as a bare adatom. On a flat face a lone one usually lies well above the solid, so the last ligand may leave more easily at a real step or island. A metal atom can also do so with one of the face's O, as at a kink, and in a further run with one halogen. Either can give etching, which may or may not be real. Where DFT's layers of a compound film's own elements, or of Al or Zn, gather into islands, atoms also pass straight between those and the solids, which can speed etching as well as growth, though a step's values are a lone adatom's. Other atoms first have to leave theirs.", "simulation": "Our own mean-field rate equations, with 15 sites a nm² and nothing fitted to measurements, ran from the clean face for up to 100 cycles. Residues can go on building up for thousands, so even a growth that isn't marked as still changing may later fall, or stop. By-products never return, one with a metal, Si or B but no C or H leaves no faster than its vapour pressure in that functional allows (where it isn't also a reactant, and the calculated solids and 100 Pa of O2 can make it up; RPBE's is often many powers of ten above the others', and can give false etching), and the face keeps its structure. In a cycle, residues stay on top and block the face, and a solid that their chemical potentials favour is only noted. The precursor was also run by itself, on the steps that all its cycles on this face share, and once more with its metal's carbides, nitrides, oxides and phosphides free to grow and one atomic layer of the film within reach. Any carbon of its own can also become graphite, with no barrier, in a third such run, and in no other. In those three its own O, and its N except on a nitride, are crowded as its other fragments are. No other solid has a surface of its own, so the model can miss the growth of an oxide that ends a real window. The cycles ended sooner only where they repeated exactly, or were very slow to integrate. Any others are marked as still changing if their deposit varied by over 5% plus 0.005 atoms a nm² in the last 30, unless they swing. A swing's mean can depend on the time steps. The metal and each calculated compound of the film's two elements can grow, with no barrier to nucleation or to mixing, though a bare metal atom reaches a compound only through its pure solid, and one atomic layer of the earlier film can react in each cycle, or in the whole of a reactant's run by itself. Many windows rest on that depth. Si or B that nothing takes up stays adsorbed, so its dose limits itself by assumption. Bare foreign adatoms that are under 1e-20 a site name no solid, unless the face also holds islands of them, or bare carbon chains.", "crowding": "A fragment's binding weakens as in DFT's layers of it, or of one with the same two or more atoms other than H, and steeply beyond the densest, which a small cell can make too sharp for a large ligand. Any other, and NH3, is raised by the layer's spreading pressure times its van der Waals footprint, and if it's volatile by at most its binding. Any attraction in DFT's layers is left out, unless single atoms gather into islands. A gas with a calculated vapour pressure counts as volatile above 1e-4 Pa, a sharp switch that can itself start or stop the growth. Only this cycle's own layers lend their curves, so another cycle on this face may crowd the same fragment differently. A molecule that may lie on top of the layer takes almost no room, so one that evaporates slowly can pile up past a layer. A metal complex's saddle is raised as its reactants are, and any other by the mean of its two sides. There are no hydrogen bonds between unlike species, so NH3 and H2O are hindered too much. In 5678 of our rev-vdW-DF2 calculations of a fragment or a saddle in a layer of another, made after this rule was chosen, the mean rise was 0.52 eV, and 0.80 eV by this rule, whose mean error was 0.50 eV (77% of the rises' mean size). 40% of those layers were of O, CO, Cl or F, and 75% on pure metals. A full layer can jam, since a step's products need their whole size in it, which can give a false lack of growth. Growth can be very sensitive to those sizes: making one residue 7% smaller cut one cycle's a hundredfold, and giving fragments that differ only in H their own sizes, in place of one, moved some onsets by over 200 K, in several functionals alike. The model also assumes that H crowds only H, that bare metal atoms crowd only each other, that a co-reactant's own O, N, halogen, Si, B, Al or Zn species crowd only each other (but for O beside a halide or oxide precursor), and that all the rest crowd each other. In DFT's layers those groups do crowd each other. The assumption stands in for a real layer's defects and for reactions on top of it, so the groups' amounts can add up to more than a real face holds. One further run has a single group. Where a layer was calculated in two cells, and its lone fragment binds more strongly in the wider one than in the narrower, that gain is left out, as is any smaller repulsion."}, "checks_against_measurements": ["This model missed our pass mark against published processes (70% of each outcome right, and temperatures within 50 K, better than guessing their median and 75% in order). So did an earlier version, whose cases guided its changes. It ran at its own doses, on flat faces, and is fitted to no case, but wasn't built blind to any. Growth counted, self-limited or not, at any temperature that the paper tried, unless one foreign solid stayed favoured. The figures are rev-vdW-DF2's. Its new cases are too few for a pass. Of 6 processes that grew the metal, it grew it in 3, but all of those are just old cases with one more dose. In 6 that grew an oxide or a nitride, it grew no metal, but nothing else either. For 7 precursors, its temperatures of decomposition were a mean 219 K from the published ones (42% of the absolute temperature; +162 K with its sign), or 120 K (23%; +40 K) if their carbon can become graphite, against 85 K for guessing their median. Many of the published ones are only upper bounds, and one is disputed. On the old cases, which are no test of the changes, it grew the metal in 19 of the 24 that did (RPBE in 4, and rev-vdW-DF2 in 2 if every adsorbate crowds every other), and wrongly in 3 of the 11 that didn't. It was off by 78 K (16%; +58 K) in 18 lowest reported temperatures of growth, against 47 K for guessing, and by 267 K (50%; +255 K) in 8 of decomposition, or 126 K (24%; +37 K) with graphite, against 86 K. Temperatures outside 50 to 650 °C count as those ends, and without graphite 9 of the 15 precursors didn't decompose below 650 °C. Most of the processes that grew the metal burn the ligands of Ru, Rh or Ir, and none confirms the model's growth from a chloride, or of a silicide or an aluminide.", "The model also missed our pass mark on published processes for Co, Cu, Ni, Pt, W and four nitrides, with no silicide or aluminide among them. They were listed beforehand, but the model was then changed after runs on closely related cycles, and a few weren't calculated. In rev-vdW-DF2 it grew the metal in 13 of 15 that did (7 if every adsorbate crowds every other, and 4 in RPBE), though two of those were only a Cu precursor's own decomposition. The count stayed at 13 until more of nitrogen's steps were added, which made it 14, but that came after these results had been seen, so the gain is no test. It grew the metal in just 2 of 12 more that had been set aside as poorer tests. It grew a conducting nitride in 2 of 10 that did, and only from 450 °C. Of 28 that gave an oxide, another nitride or nothing, it wrongly grew the conductor in 11 (4 with that crowding), and nothing in 14. With O₂ or O₃ as the only co-reactant, all 12 processes of Co, Cu, Ni and W really gave oxides, but it gave the metal in 7. It was off by a mean 122 K (23% of the absolute temperature; +89 K with its sign) in 11 lowest reported temperatures of growth, most of all on the nitrides, against 79 K for guessing their median. In 11 temperatures of decomposition, many only bounds and none on Cu or Ni, it was off by 264 K (51%; +264 K), or 135 K (26%; +84 K) with graphite, against 66 K. Those figures count as 650 °C the 2 that didn't grow below that, and the 7 that didn't decompose (1 with graphite).", "Against the tabulated enthalpies of 26 whole reactions of 12 precursors (halides, carbonyls and RuO₄), for each molecule of precursor, the mean absolute error was 1.57 eV (47% of the mean size) in rev-vdW-DF2, 1.59 (47%) in r²SCAN+rVV10, 1.94 (57%) in optB88-vdW and 1.76 (52%) in RPBE. Every one was too far uphill in every method, so the methods' spread doesn't show this error. VASP repeated three of them in all but RPBE, and was a further 0.05 to 0.36 eV uphill (2% to 13% of the error). In rev-vdW-DF2, 93 differences between them of over 0.3 eV (5.1 on average) were 15% off, and 95% had the right sign. So rev-vdW-DF2 missed our pass mark (0.5 eV and 15%). For 3 that burn two precursors' ligands, the mean absolute error was 5.53 eV (8.9% of the mean size) in rev-vdW-DF2, 4.46 (7.1%) in r²SCAN+rVV10, 5.67 (9.1%) in optB88-vdW and 4.88 (7.8%) in RPBE. So rev-vdW-DF2 missed our pass mark (the same).", "Against 15 barriers of small molecules on Ru, Rh, Ir and NiAl, derived from measurements (three are those of functionals that match molecular beams, one of them RPBE), the mean absolute error was 0.41 eV (46% of the mean size) in rev-vdW-DF2, 0.50 (55%) in r²SCAN+rVV10, 0.35 (39%) in optB88-vdW and 0.16 (18%) in RPBE. On average rev-vdW-DF2 put the 7 from the gas 0.56 eV (77%) too low, the 5 splittings on the surface 0.29 eV (31%) too low and the 3 recombinations 0.28 eV (22%) too high. In rev-vdW-DF2, 29 differences between them of over 0.2 eV (0.87 on average) were 58% off, and 86% had the right sign. So rev-vdW-DF2 missed our pass mark (0.2 eV and 25%, with differences under 50% off and 85% right in sign). RPBE met it. Trends between faces are barely tested. No measured case had a halogen, a precursor or a large ligand, or was on Mo or a silicide.", "Against 9 binding energies of H, O and small molecules on Ru, Rh and Ir, derived from measurements, the mean absolute error was 0.33 eV (29% of the mean size) in rev-vdW-DF2, 0.49 (43%) in r²SCAN+rVV10, 0.33 (29%) in optB88-vdW and 0.29 (25%) in RPBE. In rev-vdW-DF2, all of them were too strong. RPBE's error is mostly that of NH₃ and two alkanes, which it binds too weakly or not at all. In rev-vdW-DF2, 7 differences between them of over 0.2 eV (0.61 on average) were 25% off, and 100% had the right sign. So rev-vdW-DF2 missed our pass mark (0.2 eV and 25%, with differences under 50% off and 85% right in sign). Trends between faces are barely tested. No measured case had a halogen, a precursor or a large ligand, or was on Mo or a compound."], "this_network": {"fragments": 111, "steps": {"with a saddle": 158, "with no saddle on their lowest proposed path": 2, "with an estimated top": 5, "dropped, since a fragment of theirs falls apart by itself": 2, "left out for want of a value": 1}, "layers": 20, "left_out": ["SiCl* + H* → HCl* + Si*"]}, "how_steps_are_given": "Each functional's list is the reaction energy and the barrier (electronic, in eV), and log10 of the rate constant per second at 200, 300 and 400 °C. All are for the bare face, and count from reactants that lie apart, so crowding changes them. A rate is the constant times each reactant's coverage, and a landing's is for one site at its dose's pressure. The bonds and the prefactor are rev-vdW-DF2's, and the prefactor goes with the electronic barrier at 300 °C. The lists of fastest steps rank only scissions, chosen transfers and desorption, and not additions or most other reverse steps, which may be faster.", "cycle": {"simulation": "rev-vdW-DF2's at 400 °C", "outcome": "no growth of HfSi, with solid SiC favoured", "route": "A closed route for one unit of film, which doesn't run at any useful rate. It's pieced together from the commonest steps in any of that simulation's cycles, with a preference for taking up a co-reactant and for ordinary by-products.", "net": {"reaction": "Hf(N(CH3)2)3Cp(g) + 6 SiH2Cl2(g) → HfSi(s) + 2 SiHCl3(g) + 3 SiCl2(g) + 4 C2H4(g) + 3 HCN(g) + 7 H2(g)", "electronic energy, and free energy at 200, 300 and 400 °C with each gas at 1 bar, in eV": {"rev-vdW-DF2": [12.24, 2.95, 1.28, -0.4], "r²SCAN+rVV10": [14.07, 4.78, 3.11, 1.43], "optB88-vdW": [12.27, 2.98, 1.31, -0.37], "RPBE": [10.36, 1.07, -0.61, -2.28]}, "agreement": "The functionals disagree on the sign at 300 °C, where they differ by up to 3.72 eV, or 236% of its mean size."}, "doses": [{"dose": "Hf(N(CH3)2)3Cp", "sum": "Hf(N(CH3)2)3Cp(g) + Si* → HfSi(s) + 2 CHCHCHC* + 3 HCN(g) + 7 H2(g)", "steps": [{"step": "Hf(N(CH3)2)3Cp(g) → Hf(N(CH3)2)3(Cp)*", "rev-vdW-DF2": [-1.62, 0.0, 3.6, 3.6, 3.5], "r²SCAN+rVV10": [-1.8, 0.0, 3.6, 3.6, 3.5], "optB88-vdW": [-1.76, 0.0, 3.6, 3.6, 3.5], "RPBE": [0.55, 0.55, -10.7, -9.4, -8.6]}, {"step": "Hf(N(CH3)2)3(Cp)* → Hf(N(CH3)2)3* + (Cp)*", "note": "Its top is the highest of several saddles.", "rev-vdW-DF2": [-1.59, 0.48, 7.8, 8.7, 9.3], "r²SCAN+rVV10": [-1.55, 0.48, 7.8, 8.7, 9.3], "optB88-vdW": [-1.5, 0.46, 8.0, 8.9, 9.5], "RPBE": [-1.31, 0.61, 6.4, 7.5, 8.3], "bonds_at_the_saddle": "Hf–C 2.45 Å", "log10_prefactor": 12.9}, {"step": "Hf(N(CH3)2)3* → Hf(N(CH3)2)2* + N(CH3)2*", "rev-vdW-DF2": [0.84, 1.38, -0.5, 2.0, 3.8], "r²SCAN+rVV10": [0.99, 1.57, -2.6, 0.3, 2.4], "optB88-vdW": [0.89, 1.34, -0.1, 2.4, 4.1], "RPBE": [0.78, 1.11, 2.3, 4.4, 5.8], "bonds_at_the_saddle": "Hf–N 3.79 Å", "log10_prefactor": 14.1}, {"step": "Hf(N(CH3)2)2* → Hf(CH3NCH2)(N(CH3)2)* + H*", "rev-vdW-DF2": [0.06, 0.65, 7.2, 8.2, 8.9], "r²SCAN+rVV10": [0.03, 0.69, 6.7, 7.8, 8.5], "optB88-vdW": [0.06, 0.69, 6.8, 7.8, 8.6], "RPBE": [0.14, 0.75, 6.1, 7.3, 8.1], "bonds_at_the_saddle": "C–H 1.56 Å", "log10_prefactor": 13.9}, {"step": "Hf(CH3NCH2)(N(CH3)2)* → Hf(N(CH3)2)* + CH3NCH2*", "rev-vdW-DF2": [1.18, 1.65, -3.5, -0.4, 1.8], "r²SCAN+rVV10": [1.4, 1.91, -6.2, -2.7, -0.2], "optB88-vdW": [1.33, 1.68, -3.8, -0.6, 1.6], "RPBE": [1.46, 1.46, -3.0, -0.3, 1.7], "bonds_at_the_saddle": "Hf–N 3.72 Å", "log10_prefactor": 14.1}, {"step": "(Cp)* → cyclo[CCHCHCHCH]* + H*", "rev-vdW-DF2": [0.02, 1.38, -0.3, 1.9, 3.5], "r²SCAN+rVV10": [-0.01, 1.49, -1.5, 0.9, 2.7], "optB88-vdW": [0.13, 1.5, -1.7, 0.8, 2.6], "RPBE": [0.35, 1.67, -3.5, -0.7, 1.3], "bonds_at_the_saddle": "C–H 1.59 Å", "log10_prefactor": 14.0}, {"step": "cyclo[CCHCHCHCH]* → CHCHCHCHC*", "rev-vdW-DF2": [0.33, 1.84, -5.3, -2.0, 0.4], "r²SCAN+rVV10": [0.29, 1.92, -6.0, -2.6, -0.2], "optB88-vdW": [0.33, 1.85, -5.3, -2.0, 0.3], "RPBE": [0.52, 1.93, -6.1, -2.7, -0.3], "bonds_at_the_saddle": "C–C 2.06 Å", "log10_prefactor": 14.2}, {"step": "CHCHCHCHC* → CHCHCHC* + CH*", "rev-vdW-DF2": [0.11, 1.11, 1.9, 3.9, 5.2], "r²SCAN+rVV10": [0.07, 1.13, 1.7, 3.7, 5.1], "optB88-vdW": [0.1, 1.11, 1.8, 3.8, 5.2], "RPBE": [0.13, 1.18, 1.1, 3.2, 4.7], "bonds_at_the_saddle": "C–C 2.24 Å", "log10_prefactor": 13.6}, {"step": "Hf(N(CH3)2)* → Hf(CH3NCH2)* + H*", "rev-vdW-DF2": [0.21, 0.85, 6.1, 7.5, 8.5], "r²SCAN+rVV10": [0.22, 0.9, 5.6, 7.1, 8.1], "optB88-vdW": [0.23, 0.85, 6.2, 7.6, 8.5], "RPBE": [0.03, 0.59, 8.9, 9.8, 10.5], "bonds_at_the_saddle": "C–H 1.64 Å", "log10_prefactor": 15.0}, {"step": "Hf(CH3NCH2)* → Hf* + CH3NCH2*", "rev-vdW-DF2": [1.04, 1.27, -1.5, 0.9, 2.5], "r²SCAN+rVV10": [1.3, 1.51, -4.0, -1.3, 0.7], "optB88-vdW": [1.11, 1.31, -2.0, 0.5, 2.2], "RPBE": [1.51, 1.75, -6.6, -3.4, -1.1], "bonds_at_the_saddle": "Hf–N 3.95 Å", "log10_prefactor": 12.0}, {"step": "N(CH3)2* → CH3NCH2* + H*", "rev-vdW-DF2": [0.18, 0.87, 4.3, 5.6, 6.6], "r²SCAN+rVV10": [0.19, 0.95, 3.5, 5.0, 6.0], "optB88-vdW": [0.33, 0.95, 3.4, 4.9, 6.0], "RPBE": [0.66, 1.19, 0.9, 2.8, 4.2], "bonds_at_the_saddle": "C–H 1.74 Å", "log10_prefactor": 13.3}, {"step": "CH3NCH2* → CH3NCH* + H*", "times": "3", "rev-vdW-DF2": [0.09, 0.56, 8.5, 9.3, 9.9], "r²SCAN+rVV10": [0.09, 0.59, 8.2, 9.1, 9.7], "optB88-vdW": [0.06, 0.58, 8.2, 9.1, 9.8], "RPBE": [0.17, 0.65, 7.5, 8.6, 9.3], "bonds_at_the_saddle": "C–H 1.64 Å", "log10_prefactor": 14.3}, {"step": "CH3NCH* → CH3N* + CH*", "times": "3", "rev-vdW-DF2": [-0.93, 0.99, 3.5, 5.2, 6.5], "r²SCAN+rVV10": [-1.05, 1.03, 3.0, 4.9, 6.1], "optB88-vdW": [-0.97, 0.98, 3.5, 5.3, 6.5], "RPBE": [-0.9, 2.5, 4.4, 5.8], "bonds_at_the_saddle": "C–N 2.01 Å", "log10_prefactor": 13.9}, {"step": "CH3N* → CH2N* + H*", "times": "3", "rev-vdW-DF2": [0.57, 0.92, 4.2, 5.7, 6.7], "r²SCAN+rVV10": [0.62, 0.99, 3.5, 5.0, 6.2], "optB88-vdW": [0.6, 0.99, 3.5, 5.0, 6.2], "RPBE": [0.74, 2.5, 4.3, 5.5], "bonds_at_the_saddle": "C–H 1.73 Å", "log10_prefactor": 13.7}, {"step": "CH2N* → HCN* + H*", "times": "3", "rev-vdW-DF2": [0.64, 1.17, 2.4, 4.4, 5.7], "r²SCAN+rVV10": [0.63, 1.28, 1.2, 3.4, 4.9], "optB88-vdW": [0.73, 1.21, 2.0, 4.0, 5.4], "RPBE": [0.77, 1.21, 2.0, 4.0, 5.4], "bonds_at_the_saddle": "C–H 1.55 Å", "log10_prefactor": 14.7}, {"step": "HCN* → HCN(g)", "times": "3", "rev-vdW-DF2": [1.78, 1.78, -1.5, 1.7, 4.0], "r²SCAN+rVV10": [1.94, 1.94, -3.2, 0.4, 2.8], "optB88-vdW": [1.68, 1.68, -0.4, 2.6, 4.7], "RPBE": [0.96, 0.96, 7.3, 9.0, 10.2], "log10_prefactor": 17.4}, {"step": "2 CH* → C2H2*", "rev-vdW-DF2": [-0.03, 1.25, -0.3, 2.0, 3.6], "r²SCAN+rVV10": [0.04, 1.36, -1.5, 1.1, 2.8], "optB88-vdW": [0.06, 1.3, -0.9, 1.5, 3.2], "RPBE": [0.01, 1.3, -0.9, 1.6, 3.3], "bonds_at_the_saddle": "C–C 2.31 Å", "log10_prefactor": 13.0}, {"step": "C2H2* → CHC* + H*", "rev-vdW-DF2": [0.55, 1.28, 1.8, 3.9, 5.4], "r²SCAN+rVV10": [0.55, 1.44, 0.1, 2.5, 4.2], "optB88-vdW": [0.54, 1.22, 2.5, 4.5, 5.9], "RPBE": [0.58, 1.33, 1.2, 3.4, 5.0], "bonds_at_the_saddle": "C–H 2.06 Å", "log10_prefactor": 15.2}, {"step": "CHC* + CH* → CHCHC*", "rev-vdW-DF2": [-0.7, 0.97, 2.8, 4.6, 5.9], "r²SCAN+rVV10": [-0.64, 1.12, 1.2, 3.3, 4.8], "optB88-vdW": [-0.69, 0.97, 2.8, 4.6, 5.9], "RPBE": [-0.67, 0.95, 3.0, 4.8, 6.1], "bonds_at_the_saddle": "C–C 2.09 Å", "log10_prefactor": 13.2}, {"step": "CHCHC* + CH* → CHCHCHC*", "rev-vdW-DF2": [-0.25, 1.06, 1.4, 3.4, 4.8], "r²SCAN+rVV10": [-0.22, 1.21, -0.2, 2.1, 3.7], "optB88-vdW": [-0.21, 1.07, 1.3, 3.3, 4.7], "RPBE": [-0.33, 1.11, 0.9, 3.0, 4.5], "bonds_at_the_saddle": "C–C 2.10 Å", "log10_prefactor": 12.7}, {"step": "2 H* → H2*", "times": "7", "rev-vdW-DF2": [0.09, 0.67, 6.5, 7.7, 8.6], "r²SCAN+rVV10": [0.1, 0.71, 6.1, 7.4, 8.3], "optB88-vdW": [0.05, 0.66, 6.6, 7.8, 8.6], "RPBE": [-0.03, 0.62, 7.1, 8.2, 9.0], "bonds_at_the_saddle": "H–H 1.29 Å", "log10_prefactor": 13.6}, {"step": "H2* → H2(g)", "times": "7", "rev-vdW-DF2": [0.38, 0.38, 11.0, 11.6, 11.9], "r²SCAN+rVV10": [0.44, 0.44, 10.4, 11.1, 11.5], "optB88-vdW": [0.37, 0.37, 11.2, 11.7, 12.1], "RPBE": [0.18, 0.18, 13.0, 13.1, 13.1], "log10_prefactor": 14.9}, {"step": "Hf* → Hf(s)", "reaction_energy_eV": {"rev-vdW-DF2": -1.46, "r²SCAN+rVV10": -1.71, "optB88-vdW": -1.49, "RPBE": -1.51}}, {"step": "Hf(s) + Si* → HfSi(s)", "reaction_energy_eV": {"rev-vdW-DF2": -1.74, "r²SCAN+rVV10": -1.95, "optB88-vdW": -1.7, "RPBE": -1.73}}]}, {"dose": "SiH2Cl2", "sum": "6 SiH2Cl2(g) + 2 CHCHCHC* → 2 SiHCl3(g) + 3 SiCl2(g) + 4 C2H4(g) + Si*", "steps": [{"step": "SiH2Cl2(g) → SiH2Cl2*", "times": "6", "rev-vdW-DF2": [-1.74, 0.0, 4.9, 4.9, 4.8], "r²SCAN+rVV10": [-1.76, 0.0, 4.9, 4.9, 4.8], "optB88-vdW": [-1.7, 0.0, 4.9, 4.9, 4.8], "RPBE": [-0.65, 0.0, 4.9, 4.9, 4.8]}, {"step": "CHCHCHC* → CHCHC* + CH*", "times": "2", "rev-vdW-DF2": [0.25, 1.31, -0.2, 2.1, 3.7], "r²SCAN+rVV10": [0.22, 1.42, -1.5, 1.1, 2.9], "optB88-vdW": [0.21, 1.28, 0.1, 2.4, 4.0], "RPBE": [0.33, 1.44, -1.6, 0.9, 2.8], "bonds_at_the_saddle": "C–C 2.10 Å", "log10_prefactor": 13.6}, {"step": "SiH2Cl2* → SiH2Cl* + Cl*, with no saddle by assumption", "times": "6", "note": "Many starts of SiH2Cl2* fell apart as they relaxed on the learned potential PET-MAD, so the simulation lets it split and rejoin with no saddle, beside any path that has one. DFT didn't test that.", "reaction_energy_eV": {"rev-vdW-DF2": -0.52, "r²SCAN+rVV10": -0.52, "optB88-vdW": -0.59, "RPBE": -0.63}}, {"step": "CHCHC* → CHC* + CH*", "times": "2", "rev-vdW-DF2": [0.7, 1.68, -3.4, -0.3, 1.8], "r²SCAN+rVV10": [0.64, 1.76, -4.2, -1.1, 1.2], "optB88-vdW": [0.69, 1.66, -3.2, -0.2, 1.9], "RPBE": [0.67, 1.62, -2.7, 0.2, 2.2], "bonds_at_the_saddle": "C–C 2.09 Å", "log10_prefactor": 14.4}, {"step": "SiH2Cl* → SiHCl* + H*", "times": "6", "rev-vdW-DF2": [0.04, 0.31, 10.2, 10.8, 11.1], "r²SCAN+rVV10": [0.04, 0.3, 10.4, 10.9, 11.2], "optB88-vdW": [0.07, 0.37, 9.6, 10.2, 10.7], "RPBE": [0.07, 0.32, 10.2, 10.7, 11.1], "bonds_at_the_saddle": "Si–H 2.02 Å", "log10_prefactor": 13.5}, {"step": "SiHCl* → SiH* + Cl*", "rev-vdW-DF2": [-0.16, 0.04, 12.3, 12.3, 12.4], "r²SCAN+rVV10": [-0.12, 0.13, 11.3, 11.5, 11.7], "optB88-vdW": [-0.21, 0.07, 12.0, 12.1, 12.2], "RPBE": [-0.19, 0.16, 11.1, 11.4, 11.5], "bonds_at_the_saddle": "Si–Cl 2.74 Å", "log10_prefactor": 12.7}, {"step": "SiHCl* → SiCl* + H*", "times": "5", "rev-vdW-DF2": [0.19, 0.45, 9.0, 9.8, 10.3], "r²SCAN+rVV10": [0.3, 0.59, 7.6, 8.6, 9.3], "optB88-vdW": [0.22, 0.48, 8.7, 9.5, 10.0], "RPBE": [0.3, 0.53, 8.2, 9.0, 9.7], "bonds_at_the_saddle": "Si–H 2.13 Å", "log10_prefactor": 13.7}, {"step": "SiCl* + Cl* → SiCl2*", "times": "5", "rev-vdW-DF2": [0.29, 0.39, 8.6, 9.3, 9.8], "r²SCAN+rVV10": [0.3, 0.48, 7.7, 8.5, 9.2], "optB88-vdW": [0.36, 0.42, 8.2, 9.0, 9.5], "RPBE": [0.42, 0.53, 7.1, 8.1, 8.8], "bonds_at_the_saddle": "Si–Cl 2.88 Å", "log10_prefactor": 12.7}, {"step": "SiCl2* + Cl* → SiCl3*", "times": "2", "rev-vdW-DF2": [0.35, 0.43, 7.8, 8.6, 9.2], "r²SCAN+rVV10": [0.3, 0.42, 7.9, 8.7, 9.2], "optB88-vdW": [0.35, 0.42, 7.9, 8.7, 9.2], "RPBE": [0.27, 0.33, 8.8, 9.4, 9.9], "bonds_at_the_saddle": "Si–Cl 2.87 Å", "log10_prefactor": 12.4}, {"step": "SiCl2* → SiCl2(g)", "times": "3", "rev-vdW-DF2": [2.66, 2.66, -10.6, -5.8, -2.5], "r²SCAN+rVV10": [2.86, 2.86, -12.6, -7.5, -4.0], "optB88-vdW": [2.62, 2.62, -10.1, -5.4, -2.2], "RPBE": [1.68, 1.68, -0.1, 2.8, 4.8], "log10_prefactor": 17.6}, {"step": "SiH* → Si* + H*", "rev-vdW-DF2": [-0.11, 0.29, 10.8, 11.2, 11.5], "r²SCAN+rVV10": [-0.16, 0.29, 10.7, 11.1, 11.5], "optB88-vdW": [-0.02, 0.39, 9.7, 10.3, 10.8], "RPBE": [-0.07, 0.35, 10.1, 10.7, 11.1], "bonds_at_the_saddle": "Si–H 1.92 Å", "log10_prefactor": 13.7}, {"step": "CH* → C* + H*", "times": "4", "rev-vdW-DF2": [0.78, 1.69, -3.8, -0.9, 1.2], "r²SCAN+rVV10": [0.95, 1.84, -5.4, -2.1, 0.1], "optB88-vdW": [0.75, 1.73, -4.2, -1.2, 0.9], "RPBE": [1.01, 1.78, -4.7, -1.6, 0.6], "bonds_at_the_saddle": "C–H 1.79 Å", "log10_prefactor": 14.0}, {"step": "SiCl3* + H* → SiHCl3*", "times": "2", "rev-vdW-DF2": [0.38, 0.38, 8.3, 9.0, 9.5], "r²SCAN+rVV10": [0.31, 0.33, 8.8, 9.4, 9.8], "optB88-vdW": [0.41, 0.42, 7.9, 8.6, 9.2], "RPBE": [0.37, 0.38, 8.4, 9.0, 9.5], "bonds_at_the_saddle": "Si–H 1.78 Å", "log10_prefactor": 12.3}, {"step": "SiHCl3* → SiHCl3(g)", "times": "2", "rev-vdW-DF2": [1.71, 1.71, -1.2, 1.9, 4.0], "r²SCAN+rVV10": [1.72, 1.72, -1.2, 1.8, 4.0], "optB88-vdW": [1.68, 1.68, -0.9, 2.1, 4.2], "RPBE": [0.52, 0.52, 11.5, 12.4, 12.9], "log10_prefactor": 16.9}, {"step": "2 C* → C2*", "times": "2", "rev-vdW-DF2": [-0.84, 0.83, 4.7, 6.2, 7.3], "r²SCAN+rVV10": [0.84, 4.5, 6.1, 7.2], "optB88-vdW": [-0.7, 0.85, 4.5, 6.1, 7.1], "RPBE": [0.67, 6.4, 7.6, 8.4], "bonds_at_the_saddle": "C–C 2.42 Å", "log10_prefactor": 13.5}, {"step": "C2* + H* → CHC*", "times": "2", "rev-vdW-DF2": [-0.2, 0.82, 4.8, 6.3, 7.4], "r²SCAN+rVV10": [-0.22, 0.89, 4.1, 5.7, 6.9], "optB88-vdW": [-0.2, 0.8, 5.0, 6.5, 7.5], "RPBE": [-0.35, 0.82, 4.8, 6.3, 7.4], "bonds_at_the_saddle": "C–H 1.87 Å", "log10_prefactor": 13.5}, {"step": "CHC* + H* → CH2C*", "times": "4", "rev-vdW-DF2": [-0.57, 0.47, 8.1, 9.0, 9.6], "r²SCAN+rVV10": [-0.55, 0.57, 7.1, 8.2, 8.9], "optB88-vdW": [-0.65, 0.48, 8.1, 9.0, 9.6], "RPBE": [-0.74, 0.47, 8.2, 9.1, 9.7], "bonds_at_the_saddle": "C–H 1.67 Å", "log10_prefactor": 13.2}, {"step": "CH2C* + H* → CH2CH*", "times": "4", "rev-vdW-DF2": [-0.22, 0.62, 6.6, 7.7, 8.5], "r²SCAN+rVV10": [-0.26, 0.67, 6.1, 7.3, 8.2], "optB88-vdW": [-0.21, 0.65, 6.3, 7.5, 8.4], "RPBE": [-0.28, 0.61, 6.7, 7.8, 8.6], "bonds_at_the_saddle": "C–H 1.73 Å", "log10_prefactor": 13.2}, {"step": "CH2CH* + H* → C2H4*", "times": "4", "rev-vdW-DF2": [0.14, 0.88, 4.1, 5.8, 6.9], "r²SCAN+rVV10": [0.18, 0.95, 3.4, 5.1, 6.4], "optB88-vdW": [0.04, 0.87, 4.2, 5.8, 7.0], "RPBE": [-0.18, 0.83, 4.6, 6.2, 7.3], "bonds_at_the_saddle": "C–H 1.66 Å", "log10_prefactor": 13.5}, {"step": "C2H4* → C2H4(g)", "times": "4", "rev-vdW-DF2": [0.83, 0.83, 7.2, 8.6, 9.5], "r²SCAN+rVV10": [0.89, 0.89, 6.6, 8.1, 9.1], "optB88-vdW": [0.85, 0.85, 7.0, 8.4, 9.3], "RPBE": [0.27, 0.27, 13.0, 13.1, 13.1], "log10_prefactor": 15.9}]}]}, "competing_reactions": {"fastest_steps_of_each_reactant_and_ligand": {"Hf(N(CH3)2)3(Cp)*": [{"step": "Hf(N(CH3)2)3(Cp)* → Hf(N(CH3)2)3* + (Cp)*", "values": "as above"}, {"step": "Hf(N(CH3)2)3(Cp)* → Hf(N(CH3)2)2(Cp)* + N(CH3)2*", "note": "Its top is the highest of several saddles.", "rev-vdW-DF2": [-1.54, 0.35, 8.0, 8.7, 9.2], "r²SCAN+rVV10": [-1.56, 0.35, 8.0, 8.7, 9.2], "optB88-vdW": [-1.45, 0.37, 7.8, 8.5, 9.0], "RPBE": [-1.14, 0.63, 5.0, 6.2, 7.1], "bonds_at_the_saddle": "Hf–N 3.20 Å", "log10_prefactor": 11.8}, {"step": "Hf(N(CH3)2)3(Cp)* → Hf(cyclo[CCHCHCHCH])(N(CH3)2)3* + H*", "rev-vdW-DF2": [-1.24, 0.72, 6.7, 7.7, 8.5], "r²SCAN+rVV10": [-1.21, 0.78, 6.1, 7.3, 8.1], "optB88-vdW": [-1.05, 0.81, 5.7, 7.0, 7.8], "RPBE": [-0.39, 1.14, 2.2, 4.0, 5.3], "bonds_at_the_saddle": "C–H 1.50 Å", "log10_prefactor": 14.1}, {"step": "Hf(N(CH3)2)3(Cp)* → Hf(N(CH3)2)3Cp(g)", "rev-vdW-DF2": [1.62, 1.62, 4.2, 7.1, 9.1], "r²SCAN+rVV10": [1.8, 1.8, 2.3, 5.5, 7.7], "optB88-vdW": [1.76, 1.76, 2.7, 5.8, 8.0], "RPBE": [-0.55, 0.0, 13.0, 13.1, 13.1], "log10_prefactor": 21.3}], "SiH2Cl2*": [{"step": "SiH2Cl2* → SiH2Cl* + Cl*, with no saddle by assumption", "values": "as above"}, {"step": "SiH2Cl2* → SiHCl2* + H*", "rev-vdW-DF2": [-0.18, 0.2, 11.5, 11.8, 12.0], "r²SCAN+rVV10": [-0.14, 0.21, 11.4, 11.7, 11.9], "optB88-vdW": [-0.2, 0.22, 11.3, 11.6, 11.9], "RPBE": [-0.15, 0.23, 11.2, 11.6, 11.8], "bonds_at_the_saddle": "Si–H 1.95 Å", "log10_prefactor": 13.6}, {"step": "SiH2Cl2* → SiH2Cl* + Cl*", "rev-vdW-DF2": [-0.52, 0.19, 10.7, 11.0, 11.2], "r²SCAN+rVV10": [-0.52, 0.16, 11.0, 11.3, 11.5], "optB88-vdW": [-0.59, 0.23, 10.3, 10.7, 10.9], "RPBE": [-0.63, 0.09, 11.8, 11.9, 12.0], "bonds_at_the_saddle": "Cl–Si 2.64 Å", "log10_prefactor": 12.7}, {"step": "SiH2Cl2* → SiH2Cl2(g)", "rev-vdW-DF2": [1.74, 1.74, -1.2, 1.9, 4.0], "r²SCAN+rVV10": [1.76, 1.76, -1.4, 1.7, 3.9], "optB88-vdW": [1.7, 1.7, -0.8, 2.2, 4.3], "RPBE": [0.65, 0.65, 10.4, 11.5, 12.2], "log10_prefactor": 17.2}], "N(CH3)2*": [{"step": "N(CH3)2* → CH3NCH2* + H*", "values": "as above"}], "(Cp)*": [{"step": "(Cp)* → cyclo[CCHCHCHCH]* + H*", "values": "as above"}]}, "the_precursor_alone": {"about": "One dose and purge of the precursor on the clean face at 400 °C, in rev-vdW-DF2's simulation.", "gases_given_off_less_taken_up_per_nm2": {"H2(g)": 7.7, "Hf(N(CH3)2)3Cp(g)": -0.81, "HCN(g)": 0.13, "CH3NCH2(g)": 0.015, "HN(CH3)2(g)": 0.0057}, "left_on_each_nm2": {"C2*": 2.4, "N*": 2.3, "Hf(cyclo[CCHCHCHCH])*": 0.46, "CHCHC*": 0.41, "CHCHCHC*": 0.091}, "one_of_its_routes": "Hf(N(CH3)2)3Cp(g) → Hf(cyclo[CCHCHCHCH])* + 3 HCN(g) + 8 H2(g) + 3/2 C2*", "steps": [{"step": "Hf(N(CH3)2)3Cp(g) → Hf(N(CH3)2)3(Cp)*", "values": "as above"}, {"step": "Hf(N(CH3)2)3(Cp)* → Hf(N(CH3)2)2(Cp)* + N(CH3)2*", "values": "as above"}, {"step": "Hf(N(CH3)2)2(Cp)* → Hf(N(CH3)2)(Cp)* + N(CH3)2*", "rev-vdW-DF2": [0.41, 2.4, 4.4, 5.7], "r²SCAN+rVV10": [0.54, 1.22, 0.9, 3.2, 4.7], "optB88-vdW": [0.43, 1.05, 2.7, 4.6, 6.0], "RPBE": [0.01, 0.88, 4.5, 6.1, 7.2], "bonds_at_the_saddle": "Hf–N 3.20 Å", "log10_prefactor": 13.9}, {"step": "Hf(N(CH3)2)(Cp)* → Hf(Cp)* + N(CH3)2*", "rev-vdW-DF2": [1.02, 1.66, -4.0, -1.0, 1.2], "r²SCAN+rVV10": [1.18, 1.72, -4.7, -1.5, 0.7], "optB88-vdW": [1.02, 1.61, -3.4, -0.5, 1.6], "RPBE": [0.74, 1.42, -1.5, 1.1, 3.0], "bonds_at_the_saddle": "Hf–N 3.34 Å", "log10_prefactor": 13.6}, {"step": "Hf(Cp)* → Hf(cyclo[CCHCHCHCH])* + H*", "rev-vdW-DF2": [0.33, 0.95, 3.8, 5.4, 6.4], "r²SCAN+rVV10": [0.35, 1.0, 3.3, 4.9, 6.1], "optB88-vdW": [0.44, 1.0, 3.3, 4.9, 6.0], "RPBE": [0.77, 1.07, 2.6, 4.3, 5.5], "bonds_at_the_saddle": "C–H 1.63 Å", "log10_prefactor": 13.7}, {"step": "N(CH3)2* → CH3NCH2* + H*", "times": "3", "values": "as above"}, {"step": "CH3NCH2* → CH3NCH* + H*", "times": "3", "values": "as above"}, {"step": "CH3NCH* → CH3N* + CH*", "times": "3", "values": "as above"}, {"step": "CH3N* → CH2N* + H*", "times": "3", "values": "as above"}, {"step": "CH2N* → HCN* + H*", "times": "3", "values": "as above"}, {"step": "HCN* → HCN(g)", "times": "3", "values": "as above"}, {"step": "2 CH* → C2H2*", "times": "3/2", "values": "as above"}, {"step": "C2H2* → CHC* + H*", "times": "3/2", "values": "as above"}, {"step": "CHC* → C2* + H*", "times": "3/2", "rev-vdW-DF2": [0.2, 1.01, 3.7, 5.4, 6.6], "r²SCAN+rVV10": [0.22, 1.11, 2.7, 4.5, 5.9], "optB88-vdW": [0.2, 1.0, 3.8, 5.5, 6.7], "RPBE": [0.35, 1.17, 2.1, 4.0, 5.4], "bonds_at_the_saddle": "C–H 1.87 Å", "log10_prefactor": 14.3}, {"step": "2 H* → H2*", "times": "8", "values": "as above"}, {"step": "H2* → H2(g)", "times": "8", "values": "as above"}]}, "by_thermodynamics": {"about": "Each reactant's most favourable overall reaction by itself or with the film, whatever its rate, among the calculated solids and this network's gases, by rev-vdW-DF2's free energy at 300 °C.", "Hf(N(CH3)2)3Cp": {"reaction": "26 HfSi(s) + Hf(N(CH3)2)3Cp(g) → 13 HfSi2(s) + 11 HfC(s) + 3 HfN(s) + 23/2 H2(g)", "electronic energy, and free energy at 200, 300 and 400 °C with each gas at 1 bar, in eV": {"rev-vdW-DF2": [-9.25, -17.76, -18.91, -20.13], "r²SCAN+rVV10": [-8.19, -16.69, -17.85, -19.06], "optB88-vdW": [-10.23, -18.73, -19.89, -21.1], "RPBE": [-3.2, -11.7, -12.86, -14.07]}, "agreement": "The functionals agree on the sign at 300 °C, where they differ by up to 7.03 eV, or 40% of its mean size."}, "SiH2Cl2": {"reaction": "2 HfSi(s) + SiH2Cl2(g) → 3/2 HfSi2(s) + 1/2 HfCl4(g) + H2(g)", "electronic energy, and free energy at 200, 300 and 400 °C with each gas at 1 bar, in eV": {"rev-vdW-DF2": [-0.73, -1.0, -1.05, -1.1], "r²SCAN+rVV10": [-0.57, -0.84, -0.89, -0.94], "optB88-vdW": [-0.7, -0.97, -1.02, -1.07], "RPBE": [-0.59, -0.87, -0.92, -0.97]}, "agreement": "The functionals agree on the sign at 300 °C, where they differ by up to 0.16 eV, or 16% of its mean size."}}, "decomposition_in_the_gas": {"method": "Single points in Gaussian bases in our DFT code, on PBE0-D3(BJ) structures, for the single steps that a search with the learned potential OrbMol-v2 found likeliest. Saddles have transition-state theory's rates, and bonds that break without one a ceiling, from rejoining at every collision. The rates are for 10 Pa of the vapour in 100 Pa of N2, and are forward ones alone, so less is lost where the products rejoin. Surfaces, chains and routes of several steps aren't counted, and can be far faster. Against 5 measured rates of silanes' and aluminium alkyls' eliminations at high pressure, the rates were off by a mean factor of 18.1 in ωB97M-V, 19.8 in PBE0-D3(BJ) and 86.0 in r²SCAN-D4. As free-energy barriers, in ωB97M-V, 8 differences between them of over 0.2 eV (0.68 on average) were 29% off, and 100% had the right sign. So ωB97M-V missed our pass mark (tenfold, with differences under 50% off and 85% right in sign). No transition metal's rate was checked, nor the slowing at low pressure. These rates aren't in the simulation.", "Hf(N(CH3)2)3Cp": {"fastest_at_400_°C": "Hf(N(CH3)2)3Cp → Hf(CH3NCH2)(N(CH3)2)Cp + HN(CH3)2", "log10 of the calculated channels' forward rate per second at 200, 300 and 400 °C": {"ωB97M-V": [-5.3, -1.1, 1.3], "PBE0-D3(BJ)": [-4.9, -0.8, 2.1], "r²SCAN-D4": [-5.4, -1.2, 1.8], "ωB97M(2)": [-5.5, -1.2, 1.6]}}, "SiH2Cl2": {"fastest_at_400_°C": "SiH2Cl2 → SiHCl + HCl", "log10 of the calculated channels' forward rate per second at 200, 300 and 400 °C": {"ωB97M-V": [-18.9, -13.3, -9.4], "PBE0-D3(BJ)": [-17.4, -12.1, -8.4], "r²SCAN-D4": [-18.2, -12.7, -8.9], "ωB97M(2)": [-19.7, -14.0, -10.0], "CCSD(T)": [-19.3, -13.6, -9.7]}}}}, "simulated_growth": {"about": "Simulated every 25 °C. Growth is the metal's atoms a nm² in the last cycle, and counts from 0.15. It's unlimited, as in chemical vapour deposition, if it's over 30 or if a dose of the precursor by itself still deposits over a quarter as much after 200 to 1,900 s of it, on the shared steps, which lack any traps or routes that this cycle's add. That deposit may then still be changing, by tenfold or more. What one reactant deposits otherwise is named at about that share, and etching is a net loss of the metal. Such rates assume an endless supply of gas. Self-limited growth needn't be saturated, since the cycle may clear the residues that stop a reactant by itself. A window is where growth is self-limited, the metal's share of the deposit is within 9 at.% of the film's, the precursor doesn't go on depositing with its residues, and no foreign solid is named. One is named only if it's favoured at the end of every dose (in unlimited growth, of the precursor's), among the elements and the incomplete set of compounds, nearly all binary, that were calculated. The face also has to hold over one atom a nm² of each of its foreign elements, even if only in whole ligands, so a solid may be favoured within a window too. Of several, the one that gains most for each of its atoms is named, though another may be more stable. All four functionals put every checked deposition from a halide, a carbonyl or RuO4 too far uphill, by about half of its enthalpy's mean size, so a lack of growth, or etching, may be false even where they agree.", "doubt": "The precursor's carbon has no sink in the model's main runs, so any that stays shuts the face, and limits the growth by assumption. A lack of deposition by the precursor alone, or a window's upper end, is therefore no sign that it's stable. In the other limit, if its carbon can also become graphite with no barrier, which may be too easy, the precursor alone first goes on depositing at 575 °C in rev-vdW-DF2. Only bare C atoms and chains become graphite, so any other fragments can jam the face, and delay that by over 100 K.", "rev-vdW-DF2": {"outcomes": {"50 °C": "no growth of HfSi, with solid SiC favoured", "75 °C": "no growth of HfSi, with solid C favoured", "100 to 650 °C": "no growth of HfSi, with solid SiC favoured"}, "°C": [100, 150, 200, 250, 300, 350, 400], "Hf in a cycle": [0, 0, 0, 0, 0, 0, 0], "Si in a cycle": [0, 0, 0, 0, 0, 0, 0], "Hf from the precursor alone, with no sink for its carbon": [0, 0, 0, 0, 0, 0, 0], "Hf from the precursor alone, if its residues can form solids, and its carbon graphite, with no barrier": [0, 0, 0, 0, 0.0053, 0, 0], "C left in broken ligands by its first dose": [2.0, 2.3, 4.4, 5.0, 7.9, 9.9, 8.7], "at_400_°C_where_the_cycles_give_no_growth": {"left_on_each_nm2": {"Si*": 15, "C2*": 2.8, "N*": 2.2, "Hf(cyclo[CCHCHCHCH])*": 0.47}, "most_limiting_step": "The face is still slowly filling with C, of which the doses remove less than they bring."}}, "r²SCAN+rVV10": {"outcomes": {"50 to 650 °C": "no growth of HfSi, with solid SiC favoured"}, "°C": [100, 150, 200, 250, 300, 350, 400], "Hf in a cycle": [0, 0, 0, 0, 0, 0, 0], "Si in a cycle": [0, 0, 0, 0, 0, 0, 0], "Hf from the precursor alone, with no sink for its carbon": [0, 0, 0, 0, 0, 0, 0], "Hf from the precursor alone, if its residues can form solids, and its carbon graphite, with no barrier": [0, 0, 0, 0, 0, 0, 0], "C left in broken ligands by its first dose": [0.89, 1.1, 1.7, 4.4, 6.5, 10, 10], "at_400_°C_where_the_cycles_give_no_growth": {"left_on_each_nm2": {"Si*": 15, "C2*": 3.1, "N*": 2.5, "Hf(cyclo[CCHCHCHCH])*": 0.71}, "most_limiting_step": "The face is still slowly filling with C, of which the doses remove less than they bring."}}, "optB88-vdW": {"outcomes": {"50 to 650 °C": "no growth of HfSi, with solid SiC favoured"}, "°C": [100, 150, 200, 250, 300, 350, 400], "Hf in a cycle": [0, 0, 0, 0, 0, 0, 0], "Si in a cycle": [0, 0, 0, 0, 0, 0, 0], "Hf from the precursor alone, with no sink for its carbon": [0, 0, 0, 0, 0, 0, 0], "Hf from the precursor alone, if its residues can form solids, and its carbon graphite, with no barrier": [0, 0, 0, 0, 0, 0, 0], "C left in broken ligands by its first dose": [0.99, 1.0, 3.1, 4.7, 12, 13, 12], "at_400_°C_where_the_cycles_give_no_growth": {"left_on_each_nm2": {"Si*": 15, "N*": 2.8, "C2*": 2.7, "Hf(cyclo[CCHCHCHCH])*": 1.0}, "most_limiting_step": "Hf(N(CH3)2)3(Cp)* → Hf(N(CH3)2)3* + (Cp)*, in the dose and purge of Hf(N(CH3)2)3Cp. Its barrier on the bare face is 0.46 eV. Made ten times faster both ways, it raises the growth a few cycles later from 0.00012 to 0.00077, the most of 42 tried that pile up no residue. Over the last 20 of 200 more cycles the mean growth is 0.00079 with that haste, and 0.00012 without."}}, "RPBE": {"outcomes": {"50 to 650 °C": "no growth of HfSi"}, "°C": [100, 150, 200, 250, 300, 350, 400], "Hf in a cycle": [0, 0, 0, 0, 0, 0, 0], "Si in a cycle": [0, 0, 0, 0, 0, 0, 0], "Hf from the precursor alone, with no sink for its carbon": [0, 0, 0, 0, 0, 0, 0], "Hf from the precursor alone, if its residues can form solids, and its carbon graphite, with no barrier": [0, 0, 0, 0, 0, 0, 0], "C left in broken ligands by its first dose": [0, 0, 0, 0, 0, 0, 0], "at_400_°C_where_the_cycles_give_no_growth": {"left_on_each_nm2": {"Si*": 15}}}, "rev-vdW-DF2, if every adsorbate crowds every other": {"50 °C": "no growth of HfSi, with solid SiC favoured", "75 to 200 °C": "no growth of HfSi, with solid C favoured", "225 to 325 °C": "no growth of HfSi, with solid Si3N4 favoured", "350 to 375 °C": "no growth of HfSi, with solid C favoured", "400 °C": "no growth of HfSi, with solid Si3N4 favoured", "425 to 475 °C": "no growth of HfSi, with solid SiC favoured", "500 to 650 °C": "no growth of HfSi"}, "rev-vdW-DF2, if a metal atom can join or leave the film with one halogen, as at a kink": {"50 °C": "no growth of HfSi, with solid SiC favoured", "75 °C": "no growth of HfSi, with solid C favoured", "100 to 650 °C": "no growth of HfSi, with solid SiC favoured"}}, "one_simulated_cycle": {"about": "Cycle 100 of rev-vdW-DF2's simulation at 400 °C, on each nm². Only the largest amounts are given.", "doses": [{"dose": "Hf(N(CH3)2)3Cp", "gases_given_off_less_taken_up": {}, "left_after_its_purge": {"Si*": 15, "C2*": 2.8, "N*": 2.2, "Hf(cyclo[CCHCHCHCH])*": 0.47}, "change_in_solids": {}}, {"dose": "SiH2Cl2", "gases_given_off_less_taken_up": {}, "left_after_its_purge": {"Si*": 15, "C2*": 2.8, "N*": 2.2, "Hf(cyclo[CCHCHCHCH])*": 0.47}, "change_in_solids": {}}]}, "simulated_window_up_to_400_°C": {"rev-vdW-DF2": "none", "r²SCAN+rVV10": "none", "optB88-vdW": "none", "RPBE": "none", "agreement": "No functional has one.", "rev-vdW-DF2, if every adsorbate crowds every other": "none", "rev-vdW-DF2, if the steps whose tops weren't found have no barrier": "none", "rev-vdW-DF2, if a metal atom can join or leave the film with one halogen, as at a kink": "none"}}